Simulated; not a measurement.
{"formula": "RbTlMn2Br8", "space_group": "P-3", "property": "effective masses", "method": {"name": "r²SCAN+U+rVV10 without spin–orbit coupling or phonons, as the bare bands' conductivity masses, averaged over each edge's carriers at 300 K", "program": "Our DFT code and BoltzTraP2 26.3.1"}, "notes": ["A carrier's mass is the harmonic mean over directions.", "The distance to the next band is the least at one k-point, among the states within 0.1 eV of the edge.", "The masses are averaged over magnetic domains.", "The moments are held in their order, which a real crystal may have lost at 300 K. Another order, even of nearly the same energy, can halve or double a heavy mass.", "These masses can depend strongly on the U, and with the same U two codes differed by a quarter in one of our tests. Real carriers in such a crystal may hop as small polarons, which are left out.", "The remaining notes are on the crystal's structure and ground state.", "In our tests on five chlorides and bromides, the gap in r²SCAN with a U was up to 1.5 eV too narrow.", "r²SCAN+U+rVV10 can choose the wrong magnetic order, or give one to a crystal that really has none."], "caution": "Some of these results are doubtful; see the notes after them.", "values": {"electron_mass_mₑ": 0.63, "electron_masses_by_direction_mₑ": {"in the ab plane": 0.8, "along c": 0.44}, "electron_density_of_states_mass_mₑ": 0.57, "effective_density_of_conduction_states_at_300_K_per_cm3": 1.1e+19, "distance_to_the_next_conduction_band_of_its_spin_eV": 0.19, "hole_mass_mₑ": 14, "hole_masses_by_direction_mₑ": {"in the ab plane": 12, "along c": 26}, "hole_density_of_states_mass_mₑ": 9.3, "effective_density_of_valence_states_at_300_K_per_cm3": 7.1e+20, "distance_to_the_next_valence_band_of_its_spin_eV": 0.01}, "structure": {"cell": {"a": 6.78, "c": 9.615}, "sites": [["Rb", "1a", 0, 0, 0], ["Tl", "1b", 0, 0, 0.5], ["Mn", "2d", "1/3", "2/3", 0.253], ["Br", "2d", "1/3", "2/3", 0.0001], ["Br", "6g", -0.0289, 0.3112, 0.3276]], "relaxed_in": "r²SCAN+U+rVV10 (U = 1.7 eV on Mn)", "starting_structure": "a calculated one from the Alexandria database"}, "ground_state": {"method": "r²SCAN+U+rVV10", "program": "our DFT code", "energy_above_hull_meV_per_atom": 73, "magnetic_order": "antiferromagnetic"}, "repeats": [{"of": "a calculation of effective masses", "report": ["Carrier masses, on the structure that our DFT code relaxed, by BoltzTraP2 on VASP's bands in r²SCAN+U+rVV10 without spin–orbit coupling, whose gap is 1.03 eV. They are averaged over the carriers in all of a band edge's valleys at 300 K, with one relaxation time, and over magnetic domains.", "Electrons: 0.82 mₑ in the ab plane and 0.44 along c, with a harmonic mean of 0.64. Their density-of-states mass, with all bands and valleys, is 0.58 mₑ. At the edge's own wavevector, the next band of its spin lies 0.31 eV higher. Among the states within 0.1 eV of the edge, that vertical distance falls to about 0.19 eV.", "Holes: 12.6 mₑ in the ab plane and 18.0 along c, with a harmonic mean of 14.0. Their density-of-states mass, with all bands and valleys, is 9.06 mₑ. At the edge's own wavevector, the next band of its spin lies 0.05 eV lower. Among the states within 0.1 eV of the edge, that vertical distance falls to about 0.01 eV.", "The magnetic cell is twice as large as the crystal's primitive cell. That folds the bands, so the next band can be the same one, brought from another wavevector.", "Each run chooses its own uniform k-mesh, which here has 72 points, so part of any difference from another run may be the mesh's.", "These masses can depend strongly on the U, and with the same U two codes differed by a quarter in one of our tests. Real carriers in such a crystal may hop as small polarons, which are left out."], "run_times": {"this_calculation": ["Our DFT code, r²SCAN+U+rVV10 single point, 2 runs (24 atoms, spin-polarised): 23 s (12 k-points) and 52 s (72 k-points) on 16 vCPUs (Intel Xeon).", "BoltzTraP2, band interpolation and Boltzmann transport (24 atoms, 16 bands, 518 irreducible k-points): 25 s on 4 vCPUs (AMD EPYC)."]}}], "notes_on_the_results": {"notes": ["The magnetic cell is twice as large as the crystal's primitive cell. That folds the bands, so the next band can be the same one, brought from another wavevector."], "on_the_method": {"known_error": "We have no test on magnets or on bands as narrow as its holes', whose masses depend strongly on the functional and the U, and whose real carriers often hop as small polarons."}}, "run_times": {"this_property": ["Our DFT code, r²SCAN+U+rVV10 single point with band energies, 7 runs (24 atoms, 72 k-points, spin-polarised): from 76 s (bands at 20 k-points) to 4.4 min (bands at 320 k-points) on 16 vCPUs (Intel Xeon), summing to 20 min.", "BoltzTraP2, band interpolation and Boltzmann transport (24 atoms, 16 bands, 488 irreducible k-points): 33 s on 4 vCPUs (AMD EPYC).", "Together these used 5.5 vCPU-hours."]}}